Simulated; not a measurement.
{"formula": "La3Rh4Zn4", "space_group": "Immm", "property": "optical response and colour of a metal", "method": {"name": "r²SCAN", "program": "dft", "known_error": "In our tests on 21 metals, its reflectance near 633 nm missed the measured one by 4 percentage points in the median, but by 19 to 28 in copper, TiN and AuAl₂, and in an earlier test by 38 in VN."}, "notes": ["The spectrum is that of independent particles, without local fields or spin–orbit coupling. The free electrons' damping isn't calculated, but taken as 0.1 eV. The transitions between bands are smeared by 0.1 eV, and their lifetimes, which would smooth peaks and dips, are left out.", "A reflectance is a flat surface's at normal incidence, and the colour is that of its mirror reflection in daylight. They and ε are means over polarisations. The film is free-standing and has that mean ε, and the sunlight is AM1.5G. The sphere is far smaller than the wavelength, and a value for a range is a mean over photon energy.", "r²SCAN misplaces the f levels of La, so the transitions from or to them are unreliable.", "The lowest plasmon is taken as the first energy at which ε₁ rises through zero with an ε₂ under 2, or under 5 if that zero is sharp. The strongest peak of energy loss can lie far higher. Over 8 eV ε₁ often grazes zero, so the plasmon can be many eV wide, and another zero could have counted. Its energy hasn't been tested against measurement."], "structure": {"cell": {"a": 4.137, "b": 7.302, "c": 14.204}, "sites": [["La", "2a", 0, 0, 0], ["La", "4j", 0.5, 0, 0.3749], ["Rh", "4h", 0, 0.1935, 0.5], ["Rh", "4i", 0, 0, 0.2234], ["Zn", "8l", 0, 0.3145, 0.3272]], "relaxed_in": "r²SCAN", "starting_structure": "a calculated one from the Alexandria database"}, "values": {"unscreened_plasma_energy_of_free_electrons_eV": 3.47, "least_unscreened_plasma_energy_over_polarisations_eV": 2.56, "polarisation_of_plasmon_and_onset": "along a", "lowest_plasmon_eV": 12.61, "interband_onset_eV": null, "reflectance_percent": {"450 nm": 58, "550 nm": 60, "633 nm": 61, "650 nm": 61}, "permittivity_at_633_nm": {"ε1": -3.4, "ε2": 27}, "interband_ε2": {"0.5 eV": 63, "0.75 eV": 45, "1 eV": 40, "1.25 eV": 35, "1.5 eV": 32, "2 eV": 26, "3 eV": 14, "5 eV": 6.4}, "plasmonic_quality_−ε1/ε2_at_633_nm": 0.13, "colour_CIELAB": {"L*": 82, "a*": 0, "b*": 2, "C*": 2}, "sunlight_absorbed_by_an_opaque_piece_percent": 38, "daylight_through_a_10_nm_film_percent": 18, "width_of_hyperbolic_range_eV": 0.0, "absorption_of_a_small_sphere_in_water_um2_per_um3": {"400 to 700 nm": 14, "700 to 1350 nm": 4.2}, "mean_interband_ε2_from_800_to_2500_nm": 42}, "ground_state": {"method": "r²SCAN", "program": "dft", "energy_above_hull_meV_per_atom": 61, "magnetic_order": "none"}, "notes_on_the_results": {"notes": ["The free electrons' plasma energy is 3.47 eV (4.0 along a, 3.7 along b and 2.6 along c). The plasmon is given for light polarised along a, where the crystal conducts best. That polarisation's ε₁ first rises through zero at 0.85 eV, but with an ε₂ of 43 that is too damped to count as a plasmon. The lowest zero that is sharp, or has little loss, is the plasmon at 12.61 eV.", "For light polarised along a, the ε₂ of the transitions between bands is already over 1 at 0.3 eV, the lowest energy that is looked at, so no onset is given. A clear window, in which it stays under 1 just above the plasmon, is looked for only where the plasmon lies under 5 eV.", "At 633 nm, depending on the polarisation, it reflects 60% along a, 62% along b and 62% along c, a contrast of 2 points.", "The absorption of a small sphere of it in water has no strong, clear peak between 0.5 and 5 eV, but rises to 84 μm² per μm³ by 5 eV. The sphere's plasmon needs ε₁ near −3.5 and a small ε₂.", "From 0.31 eV to 1.92 eV, ε₁ is negative for one polarisation and positive for another, and that is the widest of several such stretches. But to count as hyperbolic it has to be larger in size than ε₂ in both, and no such range is 0.05 eV wide. Within that stretch it comes nearest at 0.45 eV, where ε is −41 + 76i along a, −36 + 88i along b and 30 + 63i along c."]}, "run_times": {"this_property": ["r²SCAN single point with independent-particle optics (11 atoms, 288 k-points, 144-point k-mesh for the optics, 195 bands, k·p interpolation between the k-points): 2.6 min on 4 vCPUs (AMD EPYC)."]}}